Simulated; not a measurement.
{"material": "amorphous SiO₂/largely crystalline HfO₂ with an oxide layer of 50% B and 50% Ca", "family": "dipole layers between amorphous silica and largely crystalline hafnia", "design": {"dopant": "Ca", "codopant": "B", "share": 50}, "added_cations_1e14_per_cm2": {"B": 3.63, "Ca": 3.63}, "method": "Learned potentials made this structure. NEP89 quenched the two films, and PET-MAD relaxed them, and then, with every mass set to 25 u, melted the middle of the stack at 5000 K, held it at 3200 K for 4.5 ps, cooled it to 1400 K in 9 ps and then to 100 K, and relaxed it. r²SCAN at 500 eV (PAW, Γ point, dipole correction) then relaxed it for up to 12 steps, towards 0.12 eV/Å. Atoms tagged 0 stayed where the potentials put them, and those tagged 2 moved as one body. The undoped stacks' and crystalline oxides' values were calculated beforehand in the DFT code, with the same PAW files. A threshold shift is the vacuum step of a blank, which is the same stack with a layer of HfO₂, less this stack's.", "check_against_measurements": "This method missed its check: for six elements, differences between mean shifts were 0.32 V off, where 0.25 was allowed and predicting no change gives 0.44. That supports a large change's direction, and not its size. The other quantities are unchecked. No measured shift was compared for B. No measured shift was compared for Ca.", "limits": "There is no silicon channel, gate metal or fixed charge, and the layer was put at the interface by hand. The potentials have no explicit long-range electrostatics. PET-MAD's energies favour large dipoles more than r²SCAN's do, so it probably exaggerates differences between layers. The slab's free faces can set its gap. The melt's height is fixed by an assumed volume for each oxide, which the added thickness mostly repeats.", "note": "This is one small glass. Its step scatters from glass to glass by 0.6 to 1.2 V, depending on the layer, so only the mean of many is a prediction. A state's shares are as the DFT code divides it among the atoms, and another division would give other shares.", "zero_of_the_shifts": "The blank only adds HfO₂ to HfO₂, which should shift nothing, yet its vacuum step lies 0.26 ± 0.05 V from that of the stack with no layer, for an unknown cause. So the zero of these shifts is unsure by about that much, and those from the blank were mostly more negative than the measured ones.", "threshold_shift_of_all_cells_V": {"mean": -0.657, "standard_error": 0.076, "cells": 128, "mean_from_the_stack_with_no_layer": -0.392}, "r2SCAN": {"vacuum_step_hafnia_less_silica_eV": -0.375, "slab_gap_eV": 4.169, "highest_filled_state_shares": {"O": 0.92, "Si": 0.0, "Hf": 0.02, "Ca": 0.03, "B": 0.03}, "lowest_empty_state_shares": {"O": 0.65, "Si": 0.24, "Hf": 0.04, "Ca": 0.07, "B": 0.01}, "threshold_shift_V": -1.416, "largest_force_left_eV_per_angstrom": 0.094, "dopants": {"B": {"effective_coordination_number": 2.9, "oxygen_bond_angstrom": 1.37, "share_of_its_oxygens_on_Si": 0.08, "share_of_its_oxygens_on_Hf": 0.83}, "Ca": {"effective_coordination_number": 4.11, "oxygen_bond_angstrom": 2.333, "share_of_its_oxygens_on_Si": 0.6, "share_of_its_oxygens_on_Hf": 0.4}}, "Si_O_Si_bridges": 45, "oxygens_on_one_Si": 7, "O_O_bonds": 0}, "structure_from_the_learned_potentials": {"cell_angstrom": [10.5, 10.5, 29.0], "elements": "O O Si O Si O Si O O O O Si O Si O O Si O O O O O O Si O O O O Si O O O Si Si Si O O Si O O Si O Si O O Si Si O O Si O Si Si O Si Si O O O O O O O O O O O Si O O Si Si Hf O O Hf O Hf Hf O O O O O O Hf O Hf O O O O O Hf Hf O Hf Hf O O Hf Hf O O Hf Hf Hf O O Hf O Hf O O O O O O Hf Hf O O O Hf O Hf O O O O O O O O O O O O Hf O O O Hf Hf Ca B Ca O Ca B O Ca O O O O B O O O B O", "tags": "111000110001001010101111110011110111101001001100010100001011100110110101222222112212222211212222122111211211212111222212121211211121111121121121111111111111111111", "positions_angstrom": [[8.255, 3.861, 10.665], [3.502, 6.296, 9.662], [1.689, 8.924, 10.997], [10.055, 2.446, 9.189], [4.059, 4.326, 6.239], [10.076, 6.903, 8.031], [4.588, 5.975, 14.752], [9.017, 1.265, 12.613], [9.13, 8.247, 6.152], [6.52, 6.773, 7.994], [8.006, 0.011, 6.084], [3.982, 7.838, 9.931], [5.602, 4.932, 6.173], [1.937, 6.441, 5.931], [1.122, 7.744, 9.998], [5.473, 0.71, 6.822], [6.272, 5.589, 12.264], [7.048, 4.171, 8.226], [6.778, 7.17, 12.283], [9.766, 10.467, 7.937], [8.828, 0.303, 10.316], [3.761, 9.157, 8.921], [1.807, 10.316, 10.125], [3.184, 0.158, 9.323], [3.792, 3.7, 10.284], [1.044, 9.358, 12.373], [3.003, 5.303, 5.393], [2.064, 6.485, 7.557], [8.259, 0.047, 11.808], [7.44, 4.629, 12.845], [1.59, 4.122, 9.275], [4.953, 5.539, 13.186], [3.913, 1.186, 6.666], [8.256, 7.557, 11.608], [6.881, 3.977, 9.86], [5.566, 7.96, 10.125], [3.253, 8.381, 11.311], [9.46, 9.825, 6.447], [6.081, 5.192, 10.672], [7.665, 1.368, 8.279], [1.809, 9.397, 6.189], [8.072, 7.687, 9.989], [6.841, 5.403, 7.171], [6.835, 9.361, 8.198], [6.716, 0.217, 12.18], [0.466, 3.384, 10.18], [6.793, 7.977, 9.053], [0.389, 10.054, 5.664], [3.007, 0.001, 5.956], [4.634, 2.442, 10.86], [3.948, 2.685, 5.947], [3.102, 4.719, 9.244], [1.074, 7.456, 8.392], [0.328, 6.162, 5.626], [9.141, 1.09, 8.954], [9.542, 6.713, 6.504], [2.802, 10.047, 14.513], [3.537, 4.511, 7.72], [4.015, 0.948, 10.493], [6.083, 2.593, 10.164], [9.156, 6.323, 12.056], [3.166, 1.264, 8.111], [1.465, 8.93, 7.752], [10.432, 4.628, 11.008], [5.038, 7.545, 14.888], [2.218, 7.992, 5.427], [0.759, 1.584, 13.948], [9.03, 4.657, 11.946], [8.254, 5.712, 6.391], [0.859, 2.31, 11.445], [6.946, 0.243, 7.328], [10.347, 2.195, 12.766], [9.839, 8.806, 23.169], [2.835, 2.309, 21.6], [8.084, 4.713, 23.596], [8.088, 0.899, 22.081], [9.834, 2.311, 21.598], [4.586, 0.899, 22.084], [3.053, 2.073, 19.502], [4.287, 3.55, 19.364], [2.836, 7.556, 21.584], [1.087, 9.951, 23.601], [2.339, 5.372, 17.984], [8.09, 9.955, 23.602], [9.838, 5.029, 21.781], [6.338, 8.808, 23.173], [6.336, 10.283, 21.792], [1.089, 6.144, 22.064], [6.14, 6.669, 17.452], [9.68, 3.635, 13.154], [4.584, 9.954, 23.607], [1.068, 1.14, 19.999], [9.842, 7.557, 21.581], [2.838, 3.562, 23.182], [6.337, 3.565, 23.177], [8.085, 2.269, 23.553], [1.491, 6.36, 16.219], [9.836, 3.563, 23.18], [9.839, 10.283, 21.785], [4.538, 6.653, 19.851], [6.252, 8.432, 16.332], [10.005, 7.475, 19.339], [4.588, 2.267, 23.557], [0.044, 6.917, 17.564], [6.191, 2.877, 19.367], [1.087, 0.898, 22.08], [0.757, 10.328, 18.462], [1.007, 6.212, 20.019], [1.087, 7.508, 23.54], [9.734, 2.608, 19.583], [1.088, 4.707, 23.598], [3.121, 9.785, 16.492], [0.974, 10.01, 16.441], [6.25, 4.356, 17.927], [6.337, 5.03, 21.776], [8.09, 7.514, 23.535], [6.332, 2.31, 21.597], [2.839, 5.027, 21.784], [2.638, 7.043, 19.211], [8.088, 6.148, 22.062], [1.08, 3.47, 18.854], [4.589, 4.711, 23.598], [8.11, 1.105, 19.924], [2.837, 8.805, 23.172], [9.461, 9.383, 18.884], [7.992, 0.182, 18.107], [1.083, 2.264, 23.554], [1.406, 8.671, 19.378], [6.608, 9.061, 18.516], [8.165, 6.615, 19.842], [6.339, 7.56, 21.583], [0.793, 7.578, 14.826], [2.699, 0.671, 17.943], [5.873, 2.15, 15.447], [9.37, 10.015, 14.618], [6.342, 1.562, 17.819], [4.591, 7.514, 23.535], [8.152, 3.651, 19.501], [6.385, 7.359, 19.431], [2.837, 10.282, 21.788], [5.544, 5.112, 15.756], [4.663, 1.104, 20.017], [4.588, 6.146, 22.063], [0.754, 9.441, 14.417], [6.642, 2.32, 13.43], [5.956, 5.29, 17.058], [5.508, 8.96, 13.034], [8.716, 8.998, 12.134], [10.129, 2.203, 15.902], [8.295, 9.467, 15.179], [5.063, 9.913, 16.437], [2.712, 1.148, 12.82], [7.994, 1.372, 16.261], [4.574, 2.413, 12.455], [8.192, 9.199, 16.544], [9.851, 1.336, 17.977], [1.372, 4.363, 17.853], [7.16, 9.03, 14.547], [2.842, 7.873, 17.22], [0.771, 4.328, 16.609], [6.661, 1.776, 16.418], [3.044, 5.765, 15.055]]}, "structure_after_r2SCAN": {"cell_angstrom": [10.5, 10.5, 29.0], "elements": "O O Si O Si O Si O O O O Si O Si O O Si O O O O O O Si O O O O Si O O O Si Si Si O O Si O O Si O Si O O Si Si O O Si O Si Si O Si Si O O O O O O O O O O O Si O O Si Si Hf O O Hf O Hf Hf O O O O O O Hf O Hf O O O O O Hf Hf O Hf Hf O O Hf Hf O O Hf Hf Hf O O Hf O Hf O O O O O O Hf Hf O O O Hf O Hf O O O O O O O O O O O O Hf O O O Hf Hf Ca B Ca O Ca B O Ca O O O O B O O O B O", "tags": "111000110001001010101111110011110111101001001100010100001011100110110101222222112212222211212222122111211211212111222212121211211121111121121121111111111111111111", "positions_angstrom": [[8.292, 3.858, 10.657], [3.51, 6.298, 9.655], [1.708, 8.952, 10.976], [10.055, 2.446, 9.189], [4.059, 4.326, 6.239], [10.076, 6.903, 8.031], [4.719, 5.962, 14.743], [9.076, 1.276, 12.595], [9.13, 8.247, 6.152], [6.52, 6.773, 7.994], [8.006, 0.011, 6.084], [3.992, 7.843, 9.92], [5.602, 4.932, 6.173], [1.937, 6.441, 5.931], [1.124, 7.76, 9.994], [5.473, 0.71, 6.822], [6.336, 5.61, 12.246], [7.048, 4.171, 8.226], [6.825, 7.193, 12.262], [9.766, 10.467, 7.937], [8.839, 0.304, 10.308], [3.79, 9.163, 8.905], [1.827, 10.329, 10.082], [3.218, 0.162, 9.322], [3.842, 3.699, 10.274], [1.094, 9.43, 12.346], [3.003, 5.303, 5.393], [2.064, 6.485, 7.557], [8.315, 0.047, 11.811], [7.51, 4.657, 12.83], [1.625, 4.095, 9.267], [5.027, 5.539, 13.166], [3.913, 1.186, 6.666], [8.297, 7.571, 11.583], [6.917, 3.98, 9.858], [5.574, 7.952, 10.124], [3.26, 8.392, 11.287], [9.46, 9.825, 6.447], [6.131, 5.198, 10.662], [7.665, 1.368, 8.279], [1.809, 9.397, 6.189], [8.088, 7.699, 9.966], [6.841, 5.403, 7.171], [6.835, 9.361, 8.198], [6.775, 0.217, 12.196], [0.493, 3.371, 10.169], [6.793, 7.977, 9.053], [0.389, 10.054, 5.664], [3.007, 0.001, 5.956], [4.689, 2.444, 10.851], [3.948, 2.685, 5.947], [3.126, 4.715, 9.251], [1.074, 7.456, 8.392], [0.328, 6.162, 5.626], [9.141, 1.09, 8.954], [9.542, 6.713, 6.504], [2.993, 10.08, 14.434], [3.537, 4.511, 7.72], [4.055, 0.955, 10.486], [6.128, 2.59, 10.144], [9.202, 6.335, 12.017], [3.166, 1.264, 8.111], [1.465, 8.93, 7.752], [10.468, 4.628, 10.982], [5.177, 7.526, 14.888], [2.218, 7.992, 5.427], [0.823, 1.636, 13.952], [9.077, 4.67, 11.928], [8.254, 5.712, 6.391], [0.898, 2.309, 11.429], [6.946, 0.243, 7.328], [10.4, 2.201, 12.757], [10.071, 8.85, 23.103], [3.067, 2.353, 21.535], [8.316, 4.757, 23.53], [8.319, 0.943, 22.015], [10.065, 2.355, 21.532], [4.818, 0.943, 22.018], [3.277, 2.113, 19.432], [4.521, 3.582, 19.29], [3.067, 7.601, 21.518], [1.319, 9.995, 23.535], [2.548, 5.428, 17.942], [8.322, 9.999, 23.536], [10.069, 5.074, 21.716], [6.569, 8.852, 23.107], [6.567, 10.328, 21.726], [1.32, 6.188, 21.998], [6.364, 6.637, 17.404], [9.73, 3.644, 13.136], [4.815, 9.998, 23.541], [1.286, 1.182, 19.927], [10.074, 7.601, 21.516], [3.069, 3.606, 23.116], [6.568, 3.61, 23.111], [8.316, 2.313, 23.487], [1.671, 6.436, 16.197], [10.067, 3.607, 23.114], [10.07, 10.328, 21.72], [4.762, 6.69, 19.794], [6.446, 8.417, 16.305], [10.222, 7.536, 19.286], [4.82, 2.311, 23.492], [0.2, 6.962, 17.505], [6.413, 2.877, 19.314], [1.319, 0.942, 22.014], [0.966, 10.379, 18.394], [1.228, 6.268, 19.953], [1.319, 7.552, 23.474], [9.951, 2.64, 19.524], [1.319, 4.751, 23.532], [3.318, 9.825, 16.43], [1.18, 9.999, 16.388], [6.509, 4.312, 17.831], [6.569, 5.074, 21.71], [8.322, 7.559, 23.469], [6.564, 2.354, 21.531], [3.07, 5.071, 21.718], [2.863, 7.093, 19.172], [8.319, 6.192, 21.996], [1.312, 3.501, 18.785], [4.82, 4.755, 23.532], [8.333, 1.135, 19.847], [3.068, 8.85, 23.106], [9.674, 9.44, 18.816], [8.216, 0.222, 18.021], [1.314, 2.308, 23.488], [1.616, 8.72, 19.306], [6.826, 9.054, 18.446], [8.396, 6.658, 19.783], [6.571, 7.604, 21.517], [0.991, 7.6, 14.746], [2.916, 0.703, 17.869], [5.953, 2.109, 15.418], [9.518, 9.978, 14.511], [6.549, 1.56, 17.76], [4.822, 7.558, 23.469], [8.375, 3.678, 19.464], [6.61, 7.37, 19.376], [3.069, 10.326, 21.722], [5.703, 5.094, 15.712], [4.885, 1.139, 19.942], [4.819, 6.19, 21.997], [0.912, 9.463, 14.398], [6.744, 2.332, 13.426], [6.171, 5.266, 16.998], [5.542, 9.003, 13.101], [8.787, 9.002, 12.095], [10.231, 2.448, 15.87], [8.447, 9.461, 15.095], [5.258, 9.894, 16.374], [2.801, 1.238, 12.859], [8.157, 1.454, 16.145], [4.67, 2.429, 12.443], [8.366, 9.255, 16.472], [10.055, 1.39, 17.876], [1.592, 4.417, 17.806], [7.305, 8.994, 14.497], [3.033, 7.91, 17.162], [0.961, 4.401, 16.572], [6.81, 1.788, 16.352], [3.182, 5.732, 15.045]]}, "run_times": ["melt and quench of 2 cells with the learned potential PET-MAD, 64 runs (162 atoms): 2,116 to 6,489 s each on 4 vCPUs (AMD EPYC, Intel Xeon).", "r²SCAN relaxation, 128 runs (162 atoms): 113 to 1,052 s each on 16 vCPUs (AMD EPYC, Intel Xeon).", "HSE06 single point, 4 runs (162 atoms): 430 to 796 s each on 16 vCPUs (AMD EPYC, Intel Xeon)."]}